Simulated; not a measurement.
{"formula": "Ba2Al3", "space_group": "C2/c", "property": "orbital make-up of the electronic states", "method": {"name": "r²SCAN, with Löwdin's projections of the states", "program": "our DFT code", "known_error": "In our tests on 61 crystals, our DFT code and VASP agreed within 0.05 eV on a centre and 1 point on a share nine times in ten, but another choice of orbitals often changes a share by 10 to 60% of itself, and typically moves a centre by 0.1 eV, or by 0.3 for an early metal's d and 0.7 for a metal's p."}, "notes": ["Our DFT code projects the states on free atoms' orbitals, made orthogonal by Löwdin's method, and our own script averages over energy, so counts and shares are approximate.", "A shell's centre is the mean energy of the middle 80% of its filled states, over all its element's atoms, and its marks are the means around their 10% and 90% points. Its count includes its share of the bonds, so a formally empty shell has one too.", "Energies are from the Fermi level, and states are counted down to −17 eV. A shell may have gaps between its marks, so its centre is a mean and needn't be a level. Weight in a distant band can pull a mark far out, and the centre too.", "Densities of states are of both spins, and are converged to about 5%, except beside narrow peaks and in dips. Those at the Fermi level are averaged over about 0.1 eV, so beside a steep edge they take in its tail.", "The rest of the states lies in shells that aren't named, such as most elements' outer s, or in no orbital, as between the atoms. Most metals' empty p shells aren't projected on, so their neighbours' counts and shares take in part of that weight.", "The empty d shell of Ba is projected on for the shares, and not for the counts.", "The d shell of Ba is wide enough to take in part of the neighbours' states, so its weight at the Fermi level can be too high.", "These states are calculated without spin–orbit coupling, which would split Ba 5p."], "structure": {"cell": {"a": 11.711, "b": 7.381, "c": 7.785, "beta": 111.42}, "sites": [["Ba", "8f", 0.1765, 0.0701, 0.1612], ["Al", "4e", 0, 0.6976, 0.25], ["Al", "8f", 0.0643, 0.3818, 0.4351]], "relaxed_in": "r²SCAN", "starting_structure": "a calculated one from the Alexandria database"}, "values": {"filled_shells": {"Ba 5p": {"electrons_per_atom": 5.9, "centre_eV": -14.21, "lower_mark_eV": -14.5, "upper_mark_eV": -14.0}, "Al 3p": {"electrons_per_atom": 2.6, "centre_eV": -2.29, "lower_mark_eV": -6.7, "upper_mark_eV": -0.5}}, "states_at_the_fermi_level_per_eV_per_atom": 0.46, "mean_states_per_eV_per_atom_in_ranges_from_the_fermi_level": {"−1.5 to 0 eV": 0.59, "−0.3 to 0 eV": 0.4, "0 to 0.3 eV": 0.67, "0 to 1.5 eV": 0.69}, "shares_at_the_fermi_level_percent": {"Ba 5d": 43, "Al 3p": 42, "the rest": 16}, "states_at_the_fermi_level_per_eV_per_atom_of_its_element": {"Ba 5d": 0.49, "Al 3p": 0.32}}, "ground_state": {"method": "r²SCAN", "program": "our DFT code", "energy_above_hull_meV_per_atom": 63, "magnetic_order": "none"}, "notes_on_the_results": {"notes": ["Within 1.5 eV of the Fermi level the density of states, per eV and atom and averaged over about 0.1 eV, is highest (1.17) at the upper end of that range. Within 1.5 eV of the Fermi level it is lowest (0.37) at −0.80 eV."]}, "run_times": {"this_property": ["Our DFT code, r²SCAN single point with density of states, 2 runs (10 atoms, 180 k-points, 1,089-point k-mesh for the density of states): 19 to 50 s each on 16 vCPUs.", "Of these, the runs added for the analysis of the shells (methods run: r²SCAN) used 13 vCPU-minutes.", "Of these, the runs added for the analysis of the Fermi level (methods run: r²SCAN) used 5.1 vCPU-minutes.", "A calculation may also rest on runs that weren't added for it."]}}